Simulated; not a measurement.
{"formula": "Ba2CaLaS4", "space_group": "P2/m", "property": "relaxed structure and formation energy", "method": {"name": "r²SCAN+rVV10", "program": "dft"}, "notes": ["A learned potential took the relaxation's first steps, and DFT finished it. No distortion of lower symmetry was looked for, except any that an order of spins or orbitals brings, so the crystal may be unstable against one.", "The hull is built from a list of measured and predicted phases of these elements, in the same method. Most of those were relaxed by a learned potential and then loosely by DFT, which in a few left the potential's cell as it was.", "The states at the Fermi level are averaged over about 0.1 eV.", "A label such as Ba1 counts that element's sites, in the structure's order.", "The formation energy is relative to bcc Ba, fcc Ca, double hcp La and orthorhombic S₈.", "Our list of phases has no other structure of this formula, so none was compared."], "structure": {"cell": {"a": 7.359, "b": 4.257, "c": 7.529, "beta": 109.1}, "sites": [["Ba", "1a", 0, 0, 0], ["Ba", "1e", 0.5, 0.5, 0], ["Ca", "1f", 0, 0.5, 0.5], ["La", "1g", 0.5, 0, 0.5], ["S", "2m", 0.2385, 0, 0.7213], ["S", "2n", 0.2559, 0.5, 0.2767]], "relaxed_in": "r²SCAN+rVV10", "before_relaxation": {"source": "a calculated one from the Alexandria database", "space_group": "P2/m", "cell": {"a": 7.414, "b": 4.295, "c": 7.576, "beta": 109.13}, "sites": [["Ba", "1a", 0, 0, 0], ["Ba", "1e", 0.5, 0.5, 0], ["Ca", "1f", 0, 0.5, 0.5], ["La", "1g", 0.5, 0, 0.5], ["S", "2m", 0.2393, 0, 0.7203], ["S", "2n", 0.2579, 0.5, 0.2785]]}}, "values": {"formation_energy_eV_per_atom": -2.419, "energy_above_hull_meV_per_atom": 43, "cohesive_energy_eV_per_atom": 5.32, "band_gap_eV": 0.0, "states_at_fermi_level_per_eV_per_atom": 0.25, "unenhanced_sommerfeld_coefficient_mJ_per_K2_per_mol_of_atoms": 0.59, "density_g_per_cm3": 4.34, "volume_Å3_per_atom": 27.86, "magnetic_order": "none", "dimensions_of_bonding": 3, "is_polar": false, "nearest_neighbours_Å": {"Ca–S": 2.91, "La–S": 2.93, "Ba–S": 3.14}, "neighbours": {"Ba1": "6 S (4 at 3.14 and 2 at 3.15 Å) [BaS₆ octahedron, angles 84 to 96°]", "Ba2": "6 S at 3.16 Å [BaS₆ octahedron, angles 85 to 95°]", "Ca": "6 S at 2.91 Å [CaS₆ octahedron, angles 86 to 94°]", "La": "6 S at 2.93 Å [LaS₆ octahedron, angles 86 to 94°]", "S1": "2 Ca at 2.91 Å, 1 La at 2.93 Å and 3 Ba (1 at 3.15 and 2 at 3.16 Å)", "S2": "1 Ca at 2.91 Å, 2 La at 2.93 Å and 3 Ba (2 at 3.14 and 1 at 3.16 Å)"}, "lowest_mixture_of_other_formulas": [{"formula": "BaS", "space_group": "Fm-3m", "share_of_atoms": 0.5, "formation_energy_eV_per_atom": -2.448, "structure_is_from": "the Materials Project"}, {"formula": "CaS", "space_group": "Fm-3m", "share_of_atoms": 0.25, "formation_energy_eV_per_atom": -2.485, "structure_is_from": "the Materials Project"}, {"formula": "LaS", "space_group": "Fm-3m", "share_of_atoms": 0.25, "formation_energy_eV_per_atom": -2.466, "structure_is_from": "the Materials Project"}], "energy_above_that_mixture_meV_per_atom": 43}, "notes_on_the_results": {"notes": ["Through its 6 S, Ba1 shares edges with 6 Ba, 4 Ca and 2 La, and corners with 6 La. Through its 6 S, Ba2 shares edges with 6 Ba, 2 Ca and 4 La, and corners with 6 Ca. Through its 6 S, Ca shares edges with 6 Ba, 2 Ca and 4 La, and corners with 6 Ba. Through its 6 S, La shares edges with 6 Ba, 4 Ca and 2 La, and corners with 6 Ba.", "No lower state came from starting with parallel spins."], "on_the_method": {"known_error": "On compounds with a large volume per atom in our tests, it missed measured formation enthalpies by 0.06 eV per atom and volumes by 1.7% on average. Its competing phases and elements may have used any of our builds. Put on one zero, their energies agreed within 0.13 meV per atom in nine of ten, but about one magnetic run in fifty ended in another state."}}, "run_times": {"relaxation_and_ground_state": ["The learned potential PET-MAD, first guess at the structure, which DFT may not use (8 atoms): 14 s on 4 vCPUs (AMD EPYC).", "r²SCAN+rVV10 single point, 2 runs (8 atoms): 12 s (48 k-points, spin-polarised) and 12 s (128 k-points, light settings) on 4 vCPUs (AMD EPYC).", "r²SCAN+rVV10 single point, 3 runs (8 atoms): from 6 s (128 k-points, spin-polarised, light settings) to 9 s (384 k-points) on 16 vCPUs (AMD EPYC), summing to 24 s.", "r²SCAN+rVV10 relaxation (8 atoms, 168 k-points, 4 steps): 10 s on 16 vCPUs (AMD EPYC).", "r²SCAN+rVV10 single point with band energies (8 atoms, 224 k-points, bands at 311 k-points): 12 s on 16 vCPUs (AMD EPYC).", "Together these used 15 vCPU-minutes."]}}